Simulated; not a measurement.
{"formula": "Al6Ge5", "space_group": "R-3c", "property": "Seebeck coefficient against doping and temperature", "of": {"carriers": "holes"}, "method": {"name": "Boltzmann equation at a constant relaxation time, on r²SCAN's bands with spin–orbit coupling", "program": "The DFT code and BoltzTraP2 26.3.1", "known_error": "In our tests on 18 doped crystals with gaps under 1 eV in r²SCAN, it missed 76 measured coefficients by 24 μV/K in the median, and nine in ten by under 100."}, "notes": ["Each mass is that of one parabolic band with as many holes and the same conductivity or Seebeck coefficient. Those are of the holes alone, and count the undoped crystal's own among them.", "The values without an axis are for grains of all orientations side by side.", "While one sign of carrier conducts, the coefficient depends on how the relaxation time changes with energy, and not on its length. The second set of values has scattering in proportion to the density of states, which in doped crystals missed measurements by more, nearly always falling short, and sometimes had the wrong sign.", "Doping only moves the Fermi level in the static crystal's bands, which is crude at 10²¹ per cm³. Phonon drag and polarons are left out, and whether the crystal can be so doped or so heated isn't calculated."], "caution": "Some of these results are doubtful; see the notes after them.", "values": {"net_doping_per_cm3": [1e+18, 1e+19, 1e+20, 1e+21], "seebeck_coefficient_microvolt_per_K": {"300 K": [422, 232, 100, 66], "600 K": [483, 360, 196, 111], "900 K": [-42, 328, 277, 146]}, "seebeck_coefficient_with_scattering_by_density_of_states_microvolt_per_K": {"300 K": [367, 173, 36, 23], "600 K": [440, 264, 95, 35], "900 K": [185, 290, 152, 52]}, "seebeck_coefficient_by_axis_microvolt_per_K": {"a": {"300 K": [418, 228, 95, 52], "600 K": [480, 346, 179, 91], "900 K": [-31, 312, 250, 125]}, "c": {"300 K": [478, 285, 139, 93], "600 K": [501, 467, 296, 150], "900 K": [-80, 387, 371, 183]}}, "conductivity_over_relaxation_time_1e18_per_ohm_m_s": {"300 K": [0.073, 0.7, 5.7, 48], "600 K": [0.064, 0.58, 5.3, 48], "900 K": [0.4, 0.64, 5.0, 46]}, "conductivity_over_relaxation_time_by_axis_1e18_per_ohm_m_s": {"a": {"300 K": [0.1, 0.98, 7.7, 49], "600 K": [0.085, 0.77, 6.8, 47], "900 K": [0.46, 0.76, 5.9, 44]}, "c": {"300 K": [0.013, 0.14, 1.7, 47], "600 K": [0.023, 0.21, 2.4, 50], "900 K": [0.27, 0.39, 3.4, 50]}}, "undoped_seebeck_coefficient_microvolt_per_K": {"300 K": -297, "600 K": -188, "900 K": -118}, "undoped_seebeck_coefficient_with_scattering_by_density_of_states_microvolt_per_K": {"300 K": 473, "600 K": 241, "900 K": 141}, "undoped_seebeck_coefficient_by_axis_microvolt_per_K": {"a": {"300 K": -122, "600 K": -129, "900 K": -104}, "c": {"300 K": -992, "600 K": -420, "900 K": -160}}, "undoped_conductivity_over_relaxation_time_1e18_per_ohm_m_s": {"300 K": 2.2e-05, "600 K": 0.028, "900 K": 0.4}, "undoped_conductivity_over_relaxation_time_by_axis_1e18_per_ohm_m_s": {"a": {"300 K": 2.6e-05, "600 K": 0.033, "900 K": 0.46}, "c": {"300 K": 1.3e-05, "600 K": 0.017, "900 K": 0.28}}, "undoped_carriers_of_each_sign_per_cm3": {"300 K": 120000000000000.0, "600 K": 1.9e+17, "900 K": 3.2e+18}, "fermi_level_below_the_valence_band_top_eV": {"300 K": [-0.07, 0.0, 0.11, 0.33], "600 K": [-0.19, -0.07, 0.07, 0.31], "900 K": [-0.26, -0.17, 0.01, 0.28]}, "conductivity_mass_in_electron_masses": {"300 K": [0.39, 0.4, 0.49, 0.59], "600 K": [0.48, 0.48, 0.53, 0.59], "900 K": [0.54, 0.54, 0.56, 0.61]}, "seebeck_mass_in_electron_masses": {"300 K": [0.57, 0.58, 0.77, 2.2], "600 K": [0.81, 0.82, 1.0, 2.0], "900 K": [1.2, 1.2, 1.3, 2.0]}, "highest_power_factor_over_relaxation_time_1e10_W_per_m_K2_s": {"300 K": 21, "600 K": 59, "900 K": 98}, "doping_at_that_power_factor_per_cm3": {"300 K": 1e+21, "600 K": 1e+21, "900 K": 1e+21}, "seebeck_coefficient_at_that_power_factor_microvolt_per_K": {"300 K": 66, "600 K": 111, "900 K": 146}, "with_a_coefficient_of_at_least_100_microvolt_per_K": {"highest_power_factor_over_relaxation_time_1e10_W_per_m_K2_s": {"300 K": 5.6}, "doping_at_that_power_factor_per_cm3": {"300 K": 1e+20}, "seebeck_coefficient_at_that_power_factor_microvolt_per_K": {"300 K": 101}}, "gap_of_these_bands_eV": 0.63}, "structure": {"cell": {"a": 11.456, "c": 11.665}, "sites": [["Al", "36f", 0.0763, 0.2388, 0.4091], ["Ge", "12c", 0, 0, 0.1435], ["Ge", "18e", 0.3498, 0, 0.25]], "relaxed_in": "r²SCAN", "starting_structure": "a calculated one from the Materials Project"}, "ground_state": {"method": "r²SCAN", "program": "dft", "energy_above_hull_meV_per_atom": 47, "magnetic_order": "none"}, "notes_on_the_results": {"notes": ["The undoped crystal's own electrons and holes change the coefficient by 10 μV/K or more up to 10¹⁸ per cm³ at 600 K and up to 10¹⁹ at 900 K, and the second set's often at heavier doping and lower temperature too. Those values, of which some even have their sign reversed, hang on the gap, and on giving electrons and holes the same relaxation time. r²SCAN usually makes a gap too narrow. HSE06 gives these bands a gap of 0.78 eV.", "The bands have a gap of 0.63 eV, against a gap of 0.68 eV without spin–orbit coupling.", "Within 0.3 eV of their top, the valence bands have maxima at Γ (one valley), at Γ (one valley, 0.08 eV lower), at a point near k = (0, 0, 0.5) (2 valleys, 0.23 eV lower) and at a point near k = (0, 0, 0.44) (2 valleys, 0.26 eV lower). Here k is in the reciprocal axes of the conventional cell. Valleys with a barrier of under 15 meV between them count as one. Where two bands cross, the interpolation can make the crossing look like a valley.", "The sums count the calculated bands' states within 1.2 eV of the band edges, with BoltzTraP2's limit on the Fermi function's argument (fd._FD_XMAX) set to 60. For the second set, our script finds the mean squared velocity at each energy in bins of 0.005 meV, on up to eight randomly shifted k-meshes.", "BoltzTraP2 interpolated the bands from 529 k-points that symmetry leaves distinct, and misses further points near the edges by about 4 meV. As a check, the sums were repeated with those further points in the interpolation, with other random shifts. That changes the given tables of Seebeck coefficients and conductivities by 2% or less, with a coefficient's size taken as at least 86 μV/K and at most 500.", "The undoped values hang on the gap, and the coefficient above all on the assumption that electrons and holes have the same relaxation time. At 300, 600 and 900 K the two sets disagree even in its sign, so the bands alone don't settle it. At 300 K they hold only for a perfect crystal, since a real one's defects can outnumber so few carriers.", "The highest power factor is sought among the dopings of 10¹⁷ to 10²¹ per cm³ that give the coefficient the carriers' own sign, and leave the Fermi level within 0.5 eV of the gap. At 300, 600 and 900 K it is still rising at one of those limits. At 300 K its coefficient is under 100 μV/K in size, so the carriers' own conduction of heat would leave a poor thermoelectric.", "The remaining notes are on the crystal's structure and ground state.", "At its size, the gap in r²SCAN is typically 20 to 40% too narrow, by our tests, and can be under half the real one."]}, "run_times": {"this_property": ["r²SCAN+SOC single point with band energies, 5 runs (22 atoms, 54 k-points): from 20 s (bands at 17 k-points) to 2.1 min (bands at 186 k-points) on 16 vCPUs (AMD EPYC), summing to 6.3 min.", "BoltzTraP2, band interpolation and Boltzmann transport, 2 runs (22 atoms, 17 bands): 22 s (529 irreducible k-points) and 22 s (561 irreducible k-points) on 4 vCPUs (AMD EPYC).", "BoltzTraP2, band interpolation and search for valleys (22 atoms, 17 bands, 529 irreducible k-points): 10 s on 4 vCPUs (AMD EPYC).", "Together these used 1.8 vCPU-hours."]}}